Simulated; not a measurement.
{"formula": "BaScSb", "space_group": "P4/nmm", "property": "electric field gradients and quadrupole couplings", "method": {"name": "r²SCAN+rVV10", "program": "dft", "known_error": "In our tests on 74 crystals, none a known magnet or with a U, 83 quadrupole couplings lay typically 10% from the measured ones, but small ones can be far off, and in four salts with nearly degenerate d orbitals Fe's Mössbauer splittings were mostly 1.6 to 3 times too large."}, "notes": ["The gradients are for atoms at rest. Vzz is the tensor's principal value of largest size. A coupling is the size of eQVzz/h, for the isotope's tabulated quadrupole moment Q (Stone, IAEA, INDC(NDS)-0833, 2021).", "Spin–orbit coupling is left out, which can move the gradients at and beside Sb. In our tests it moved some heavy elements' by next to nothing, and Bi's in Bi₂Se₃ by over half.", "The gradients are those of the magnetic state, whose order, uneven filling of the orbitals or slight distortion can give a site a gradient or an asymmetry that the structure's symmetry forbids. Where it makes a site's atoms differ, the largest is given. An NQR line leaves out the hyperfine field of that order, which would split it.", "The remaining notes are on the crystal's structure and ground state.", "r²SCAN+rVV10 can give a metal moments that are too large, or that the real one lacks, and can choose the wrong order."], "caution": "Some of these results are doubtful; see the notes after them.", "values": {"sites": {"Ba": {"Vzz_1e21_V_per_m2": 1.08, "asymmetry": 0.0, "isotope": "137Ba", "quadrupole_coupling_size_MHz": 6.19, "highest_NQR_line_MHz": 3.09}, "Sc": {"Vzz_1e21_V_per_m2": 1.1, "asymmetry": 0.0, "isotope": "45Sc", "quadrupole_coupling_size_MHz": 5.83, "highest_NQR_line_MHz": 1.25}, "Sb": {"Vzz_1e21_V_per_m2": 3.84, "asymmetry": 0.0, "Vzz_axis": "along c", "isotope": "121Sb", "quadrupole_coupling_size_MHz": 50.4, "highest_NQR_line_MHz": 15.1}}}, "structure": {"origin_choice": 2, "cell": {"a": 4.707, "c": 8.842}, "sites": [["Ba", "2c", 0.25, 0.25, 0.3537], ["Sc", "2a", 0.75, 0.25, 0], ["Sb", "2c", 0.25, 0.25, 0.782]], "relaxed_in": "r²SCAN+rVV10", "starting_structure": "a calculated one from the Alexandria database"}, "ground_state": {"method": "r²SCAN+rVV10", "program": "dft", "energy_above_hull_meV_per_atom": 62, "magnetic_order": "ferromagnetic"}, "notes_on_the_results": {"notes": ["By Löwdin's projections, Sb's p orbital along the axis of Vzz holds 1.33 electrons, and the two across it 1.34 each on average. These counts move charge from anions to cations, so they compare only between sites with like neighbours, and to about 0.03 electron. In our tests an imbalance of under 0.2 electron followed the gradient poorly.", "At Ba and Sc, a coarser mesh of k-points may change the gradient by up to a quarter, or by 0.04 × 10²¹ V/m² where it is small."]}, "run_times": {"this_property": ["r²SCAN+rVV10 single point with electric field gradients, 2 runs (6 atoms, spin-polarised): 31 s (968 k-points) and 59 s (1,944 k-points) on 16 vCPUs.", "r²SCAN+rVV10 single point (6 atoms, 512 k-points, spin-polarised): 23 s on 16 vCPUs (AMD EPYC).", "Together these used 30 vCPU-minutes."]}}